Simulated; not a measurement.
{"formula": "C12H13Cl3O", "space_group": "P2_1", "property": "Bader charges", "method": {"name": "r²SCAN+rVV10, with Bader's analysis of the density", "program": "our DFT code", "known_error": "In our tests on over 100 crystals, our DFT code's and VASP's mean charges of an element differed by 0.01 e in the median, and by about 0.3 e at most, in perchlorates, where our DFT code's match a calculation with all the electrons."}, "notes": ["Sites are numbered by element in the order of the structure's list, and are given only where an element's atoms differ by 0.05 e or more.", "A Bader charge is not an oxidation state: in a salt it's usually smaller, and in an alloy it also counts how the atoms share the space.", "Our own script averages the atoms' charges, and gives any maximum of the density on a bond between two like atoms of a non-metal or metalloid to those atoms.", "The remaining notes are on the crystal's structure and ground state.", "In a crystal of molecules, the gap in r²SCAN+rVV10 was typically 35 to 45% narrower than by G₀W₀ in our tests."], "structure": {"cell": {"a": 9.88, "b": 6.217, "c": 10.765, "beta": 112.51}, "sites": [["C", "2a", 0.0092, 0, 0.3164], ["C", "2a", 0.1213, 0.8361, 0.3132], ["C", "2a", 0.1508, 0.4341, 0.7448], ["C", "2a", 0.2485, 0.5929, 0.7073], ["C", "2a", 0.2779, 0.9145, 0.3809], ["C", "2a", 0.2924, 0.1217, 0.0615], ["C", "2a", 0.3624, 0.2857, 0.1513], ["C", "2a", 0.3722, 0.9484, 0.0441], ["C", "2a", 0.3907, 0.7389, 0.3981], ["C", "2a", 0.4071, 0.5987, 0.7906], ["C", "2a", 0.4777, 0.4375, 0.8838], ["C", "2a", 0.4885, 0.773, 0.7737], ["H", "2a", 0.0364, 0.0459, 0.421], ["H", "2a", 0.1053, 0.6911, 0.3631], ["H", "2a", 0.1871, 0.4113, 0.8532], ["H", "2a", 0.1751, 0.1277, 0.0059], ["H", "2a", 0.2962, 0.0503, 0.325], ["H", "2a", 0.2877, 0.9747, 0.4795], ["H", "2a", 0.299, 0.4205, 0.1637], ["H", "2a", 0.3166, 0.8209, 0.9749], ["H", "2a", 0.3669, 0.5973, 0.4465], ["H", "2a", 0.3921, 0.6909, 0.3011], ["H", "2a", 0.4175, 0.3002, 0.8976], ["H", "2a", 0.4323, 0.8977, 0.7023], ["H", "2a", 0.5005, 0.7951, 0.4605], ["O", "2a", 0.1934, 0.708, 0.6093], ["Cl", "2a", 0.0215, 0.245, 0.2308], ["Cl", "2a", 0.0842, 0.7512, 0.1415], ["Cl", "2a", 0.1766, 0.1777, 0.6776]], "relaxed_in": "r²SCAN+rVV10", "starting_structure": "a measured one from the Crystallography Open Database"}, "values": {"mean_charges_e": {"C": 0.1, "H": 0.06, "O": -1.18, "Cl": -0.28}, "charges_of_unlike_sites_e": {"C1": 0.14, "C2": 0.13, "C3": 0.1, "C4": 1.04, "C5": 0.04, "C6": -0.05, "C7": -0.04, "C8": -0.02, "C9": -0.01, "C10": -0.04, "C11": -0.05, "C12": -0.03, "H1": 0.13, "H2": 0.11, "H3": 0.1, "H4": 0.09, "H5": 0.04, "H6": 0.03, "H7": 0.07, "H8": 0.06, "H9": 0.01, "H10": 0.01, "H11": 0.07, "H12": 0.08, "H13": 0.01, "Cl1": -0.27, "Cl2": -0.31, "Cl3": -0.25}, "mean_basin_volumes_Å3": {"C": 9.5, "H": 6.4, "O": 16.7, "Cl": 29.0}}, "ground_state": {"method": "r²SCAN+rVV10", "program": "our DFT code", "energy_above_hull_meV_per_atom": 159, "magnetic_order": "none"}, "notes_on_the_results": {"notes": ["The remaining notes are on the crystal's structure and ground state.", "Its volume ends 8% smaller than in the measured structure from which it began. The calculation leaves out thermal and zero-point expansion."]}, "run_times": {"this_property": ["Our DFT code, r²SCAN+rVV10 single point with Bader charges (58 atoms, 72 k-points): 47 s on 16 vCPUs (Intel Xeon)."]}}